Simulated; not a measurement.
{"formula": "CuNi2Se4", "space_group": "Fd-3m", "property": "band gap", "method": {"name": "HSE06, without phonons or spin–orbit coupling", "program": "dft", "known_error": "In our tests HSE06 left no gap in two magnets that are measured to have one of about 1 eV or more."}, "notes": ["The calculation keeps the crystal's symmetry, so it could miss a gap that needs orbitals or charges to order, or atoms to pair.", "The remaining notes are on the crystal's structure and ground state.", "Without a U, r²SCAN can turn an insulating sulfide or selenide with moments into a metal, as r²SCAN did GaV₄S₈ in our tests, though most such metals had no gap in HSE06 either.", "r²SCAN can give a metal moments that are too large, or that the real one lacks, and can choose the wrong order."], "values": {"band_gap_eV": 0.0, "sizes_of_the_largest_moments_within_atomic_spheres_μB": {"Ni": 1.0, "Se": 0.14, "Cu": 0.13}}, "structure": {"origin_choice": 2, "cell": {"a": 10.077}, "sites": [["Cu", "8a", 0.125, 0.125, 0.125], ["Ni", "16d", 0.5, 0.5, 0.5], ["Se", "32e", 0.2607, 0.2607, 0.2607]], "relaxed_in": "r²SCAN", "starting_structure": "a calculated one from the Alexandria database"}, "ground_state": {"method": "r²SCAN", "program": "dft", "energy_above_hull_meV_per_atom": 0, "band_gap_eV": 0.0, "magnetic_order": "ferromagnetic"}, "notes_on_the_results": {"notes": ["It isn't counted as a half-metal in HSE06: the minority spin has a gap of 1.12 eV, but the Fermi level lies at or beyond its lower edge."]}, "run_times": {"this_property": ["HSE06 single point with band energies, 2 runs (14 atoms, 4×4×4 k-mesh, bands at 3 k-points, spin-polarised): 2.1 to 3.3 min each on 16 vCPUs (Intel Xeon).", "PBEsol+U single point, 6 runs (14 atoms, 2×2×2 k-mesh, spin-polarised): 8 to 18 s each on 4 vCPUs (Intel Xeon), summing to 68 s.", "PBEsol+U search for the lowest filling of the orbitals (14 atoms, 2×2×2 k-mesh, spin-polarised, light settings): 24 s on 4 vCPUs (Intel Xeon).", "Together these used 92 vCPU-minutes."]}}